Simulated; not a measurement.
{"material": "amorphous Ta₅₂Mo₃₈Ni₁₀", "nominal_atomic_percent": {"Mo": 38.0, "Ni": 10.0, "Ta": 52.0}, "how_its_cells_were_made": "The learned potential PET-MAD-S 1.6 cooled 6 melts of about 100 atoms (starting temperature 2500 to 2700 K) at 20 to 59 K/ps, with its pressure corrected to DFT's, to 45% of their starting temperature, and then to 300 K in a few ps. VASP, in r²SCAN at one k-point, without spin, then relaxed each glass's atoms and volume at 0 K. So fast a quench leaves more disorder than a real glass has, and the composition may really crystallise or unmix.", "cell": "Number 3 of 6. One cell's values scatter about the glass's.", "atoms_in_the_cell": {"Mo": 38, "Ni": 10, "Ta": 52}, "structure": {"method": "A learned potential's quench, relaxed in r²SCAN by VASP.", "cubic_cell_side_angstrom": 11.892, "positions_angstrom": {"Mo": [[10.03, 1.94, 8.53], [2.05, 7.09, 11.49], [6.67, 0.02, 2.39], [7.41, 9.27, 1.83], [3.86, 9.97, 5.68], [4.36, 5.67, 0.1], [6.39, 8.54, 6.55], [4.85, 0.36, 4.31], [8.3, 11.57, 0.48], [0.3, 1.04, 3.69], [5.35, 7.75, 4.03], [10.94, 4.01, 10.28], [2.96, 10.14, 0.31], [2.21, 9.1, 9.93], [11.25, 3.4, 1.05], [10.02, 2.52, 4.04], [10.74, 0.69, 1.08], [2.7, 1.37, 10.67], [8.41, 2.31, 1.99], [10.71, 7.32, 7.44], [5.89, 2.48, 2.84], [5.0, 5.06, 2.71], [4.39, 9.13, 8.29], [0.69, 11.13, 10.83], [10.55, 4.67, 7.86], [11.79, 1.65, 10.78], [0.67, 6.4, 3.36], [10.6, 0.5, 5.87], [3.06, 5.6, 4.2], [9.69, 4.82, 2.48], [3.16, 3.83, 6.06], [1.1, 3.26, 8.51], [8.06, 4.02, 9.38], [5.82, 5.62, 5.34], [11.47, 8.08, 5.23], [2.58, 11.05, 8.11], [11.38, 10.18, 8.08], [5.34, 2.5, 5.87]], "Ni": [[6.02, 7.17, 1.32], [9.11, 9.28, 3.51], [0.89, 11.19, 1.44], [3.05, 4.73, 8.33], [7.31, 11.79, 10.13], [5.88, 10.71, 0.16], [9.12, 4.62, 11.84], [7.49, 6.38, 3.02], [6.57, 10.06, 8.88], [6.38, 7.64, 8.88]], "Ta": [[5.36, 11.64, 7.05], [10.25, 9.73, 0.86], [8.01, 6.03, 7.35], [7.87, 9.04, 10.89], [6.71, 6.1, 10.62], [4.94, 8.5, 11.28], [3.68, 2.01, 8.3], [9.51, 6.43, 9.87], [1.11, 5.71, 6.31], [8.63, 3.09, 6.66], [9.92, 11.26, 10.15], [3.85, 6.58, 9.48], [6.87, 4.34, 0.95], [2.44, 11.31, 3.44], [9.31, 11.74, 3.19], [0.55, 0.69, 8.3], [11.72, 2.87, 6.25], [5.64, 4.46, 7.72], [6.65, 1.81, 8.57], [5.06, 3.67, 10.2], [0.91, 8.6, 1.38], [7.67, 4.15, 4.24], [4.07, 3.1, 0.8], [1.96, 4.04, 10.87], [0.69, 6.15, 9.29], [3.94, 6.88, 6.58], [11.25, 8.53, 10.34], [2.31, 8.34, 4.48], [4.08, 0.48, 1.4], [4.74, 9.81, 2.55], [1.62, 8.32, 7.44], [8.74, 8.86, 8.26], [6.81, 10.24, 4.65], [4.47, 11.4, 10.06], [9.62, 10.05, 5.82], [7.54, 1.14, 5.01], [0.68, 3.76, 3.81], [8.96, 2.11, 11.12], [8.33, 7.51, 5.09], [3.25, 2.6, 3.51], [11.6, 10.15, 3.41], [3.43, 7.4, 2.0], [10.28, 7.37, 2.77], [2.44, 1.11, 5.9], [0.97, 10.62, 5.84], [6.26, 1.56, 11.8], [8.6, 7.0, 0.74], [11.43, 6.1, 0.3], [2.06, 4.84, 1.66], [1.54, 1.81, 1.31], [10.25, 5.28, 5.21], [8.37, 11.77, 7.56]]}}, "density": {"method": "The volume that VASP's r²SCAN gave after the learned potential's quench.", "known_error": "Against 31 measured amorphous metals it was 3% high on average, and its root-mean-square error in a change was 9%.", "g_per_cm3": 13.5}, "resistivity": {"method": "Calculated by the Kubo–Greenwood formula, in r²SCAN without spin, by our plane-wave PAW DFT code, at 500 eV on a shifted 3×3×3 mesh. The formula's delta function is broadened to a half-width of 0.1 eV at 1/e of its height. The conductivity is averaged over the axes. The structure is VASP's relaxed one, with no thermal motion, so the temperature enters only by the Fermi function. Spin–orbit coupling, localisation beyond the cell, and a real sample's impurities, voids and surfaces are left out.", "known_error": "It narrowly missed our bar on 93 measured amorphous metals with under 40% of Mn, Fe and Co. It was about 10% low on average, and the root-mean-square error of the logarithm was 26% (32% among films), against 53% for one constant. By a split made afterwards, the 71 that are based on transition metals give 21% against 28%, with 83% of clearly different pairs in the right order, where our bar is 85%. All ten that measure over 300 µΩ cm came out at 0.4 to 0.7 of that. Only one of the 93 held nitrogen, and none was a boride or phosphide of an early transition metal.", "cautions": ["Some of these results are doubtful; see the notes after them."], "at_300_k_microohm_cm": 130.0, "at_other_broadenings_microohm_cm": {"0.05 eV": 126.0, "0.2 eV": 125.0, "0.4 eV": 122.0}, "notes_on_the_results": {"cautions": ["In this cell, the program found no broadening at which the conductivity is level at 300 K.", "Among the checked alloys that were calculated at 100 to 200 µΩ cm, one constant did as well as this method (22%), so a small difference from another such alloy may not be real."]}}, "density_of_states": {"method": "Our sums over the same levels, in r²SCAN without spin, by our plane-wave PAW DFT code, each broadened by exp(−x²/s²) with s = 0.15 eV, and counting both spins.", "known_error": "It wasn't checked against measurements. A measured Sommerfeld coefficient is larger than the bare one, by the electrons' coupling to vibrations and spins.", "at_the_fermi_level_per_ev_and_atom": 0.85}, "run_times": ["r²SCAN ground state and Kubo–Greenwood sums in our DFT code (100 atoms): 372 s on 16 vCPUs (AMD EPYC)."]}